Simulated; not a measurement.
{"formula": "LaAuO3", "space_group": "Pbcm", "property": "surface energy and band edges", "of": {"face": "(1 1 0)", "termination": "2 O, with La at 0.28 Å beneath it as cut"}, "method": {"name": "r²SCAN on a slab, with HSE06 for the band edges that are marked so", "program": "dft", "known_error": "In our tests on ten faces, ionisation energies were on average 0.4 eV off in HSE06 and 0.8 in r²SCAN, and up to 1.1 and 1.7 too low (MgO), and seven faces' affinities 0.3 and 0.4 eV off on average, and up to 0.9 and 1.2; the surface energy is untested."}, "notes": ["The band edges are the crystal's own, and leave out the face's states in the gap.", "The cut breaks 15.3 La–O (2.43 to 2.66 Å) bonds per nm², for the two new faces together.", "The slab is bare and stoichiometric. A learned potential (PET-OMat) chose its cut and starting positions, from which r²SCAN relaxed it, with its middle held. A reconstruction may have been missed.", "The values leave out spin–orbit coupling.", "The remaining notes are on the crystal's structure and ground state.", "In our tests on compounds of Rh, Ir, Pd, Pt or Au with oxygen or a halogen, the gap in r²SCAN was typically 30 to 50% narrower than HSE06's, which may itself be too wide."], "caution": "Some of these results are doubtful; see the notes after them.", "values": {"surface_energy_J_per_m2": 0.97, "ionisation_energy_eV": 4.85, "electron_affinity_eV": 2.6, "ionisation_energy_hse06_eV": 5.63, "electron_affinity_hse06_eV": 2.12, "gap_at_face_eV": 1.9, "filled_surface_states_above_valence_top_eV": 0.35, "tensile_surface_stress_averaged_over_directions_N_per_m": -0.1, "outer_atoms_move_out_from_slab_middle_A": {"O": 0.04}}, "structure": {"cell": {"a": 4.045, "b": 13.111, "c": 5.705}, "sites": [["La", "4d", 0.235, 0.0818, 0.25], ["Au", "4d", 0.428, 0.8295, 0.25], ["O", "4c", 0.3311, 0.25, 0], ["O", "8e", 0.2438, 0.5795, 0.5061]], "relaxed_in": "r²SCAN", "starting_structure": "a measured one from the Crystallography Open Database", "slab": {"atoms": 100, "thickness_A": 19.3, "surface_cell": {"a": 5.71, "b": 13.72, "gamma": 90.0}}}, "ground_state": {"method": "r²SCAN", "program": "dft", "energy_above_hull_meV_per_atom": 0, "magnetic_order": "none"}, "notes_on_the_results": {"notes": ["Those differ slightly, which adds to the error of any difference between the runs, and can by itself fail a check."]}, "run_times": {"this_property": ["The learned potential PET-OMat, first guess at the structure, which DFT may not use (20 atoms): 10 s on 4 vCPUs (AMD EPYC).", "The learned potential PET-OMat, screening and relaxations of candidate slabs, 3 runs (at most 128 atoms): from 51 s (1 face) to 10 min (14 faces) on 16 vCPUs (AMD EPYC), summing to 13 min.", "r²SCAN relaxation in a fixed cell, 2 runs (cell with vacuum): 22 s (20 atoms, 12 k-points, 5 steps) and 92 s (60 atoms, 6 k-points, 7 steps) on 4 vCPUs (Intel Xeon 6975P-C).", "r²SCAN relaxation in a fixed cell, 4 runs (cell with vacuum): from 21 s (40 atoms, 12 k-points, 4 steps) to 1.9 min (100 atoms, 6 k-points, 7 steps) on 16 vCPUs, summing to 4.1 min.", "r²SCAN single point, 8 runs: from 13 s (20 atoms, 9 k-points, cell with vacuum) to 5.1 min (60 atoms, 8 k-points, cell with vacuum) on 4 vCPUs, summing to 9.3 min.", "r²SCAN single point, 4 runs (cell with vacuum): from 17 s (40 atoms, 20 k-points) to 78 s (100 atoms, 8 k-points) on 16 vCPUs (AMD EPYC), summing to 3.0 min.", "r²SCAN single point with band energies, 3 runs (cell with vacuum): from 40 s (40 atoms, 20 k-points, bands at 33 k-points) to 2.1 min (100 atoms, 8 k-points, bands at 18 k-points) on 16 vCPUs (AMD EPYC), summing to 4.9 min.", "r²SCAN single point with band energies, 2 runs (20 atoms, bands at 1 k-point): 16 s (30 k-points) and 17 s (32 k-points) on 4 vCPUs (AMD EPYC).", "HSE06 single point with band energies (20 atoms, 32 k-points, bands at 5 k-points): 40 s on 16 vCPUs (AMD EPYC).", "HSE06 single point, 2 runs (cell with vacuum): 1.8 min (20 atoms, 9 k-points) and 22 min (60 atoms, 3 k-points) on 16 vCPUs (AMD EPYC).", "HSE06 single point (60 atoms, 3 k-points, cell with vacuum): 62 s on 16 vCPUs (AMD EPYC).", "Together these used 14 vCPU-hours.", "These runs were for 3 cuts of its faces together."]}}